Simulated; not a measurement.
{"formula": "HoVO4", "space_group": "I4_1/amd", "property": "the elastic constants, and the bulk, shear and Young's moduli", "method": {"name": "small strains, starting from the crystal as relaxed in optB88-vdW", "program": "VASP 6.6.1", "run_in": "optB88-vdW", "as_run": ["VASP strained the relaxed crystal, in optB88-vdW."], "in_general": "The cell is strained slightly along each independent direction, its atoms are relaxed, and the elastic constants are read from the stresses, in the ground state's own method and magnetic order. The moduli are Hill's means for a dense polycrystal at 0 K. They say how a perfect crystal gives at first, and nothing of when it yields or breaks. Our DFT code, VASP or ABINIT gives the forces and stresses, and our own scripts fit the constants to them. Outside our DFT code they also relax the atoms, and they correct VASP's stress for its cutoff.", "caveats": ["Our PAW files hold the 4f electrons of Ho in the core, as those of a trivalent ion, so its 4f moments and levels are left out unless a method treats that shell by name."]}, "notes": ["VASP strained the relaxed crystal, in optB88-vdW."], "caution": "Some of these results are doubtful; see the notes after them.", "structure": {"origin_choice": 2, "cell": {"a": 7.125, "c": 6.287}, "sites": [["Ho", "4a", 0, 0.75, 0.125], ["V", "4b", 0, 0.25, 0.375], ["O", "16h", 0, 0.0647, 0.2002]], "relaxed_in": "optB88-vdW", "starting_structure": "a measured one from the Crystallography Open Database"}, "values": {"bulk_modulus_in_GPa": 141, "shear_modulus_in_GPa": 53, "Young's_modulus_in_GPa": 141}, "notes_on_the_results": {"notes": ["Elastic constants in GPa (atoms relaxed under strains of about 1%, x along a and y in the plane of a and b): C₁₁ = 259, C₁₂ = 51.1, C₁₃ = 86.7, C₃₃ = 311, C₄₄ = 47.1, C₆₆ = 18.4.", "A polycrystal, by Hill's mean: bulk modulus 141 GPa, shear modulus 52.8 GPa, Young's modulus 141 GPa, Poisson's ratio 0.33. The crystal is so anisotropic that the mean is only a rough guide, since Reuss's and Voigt's bounds put the shear modulus between 42.8 and 62.8 GPa."]}, "run_times": {"this_calculation": ["The learned potential PET-OMat, finite-difference Hessian to precondition DFT's relaxation, 4 runs (12 atoms): 12 to 15 s each on 4 vCPUs (AMD EPYC), summing to 52 s.", "VASP, optB88-vdW relaxation in a fixed cell for the elastic constants, 4 runs (12 atoms, 5×5×5 k-mesh, 3 steps): 2.5 to 4.4 min each on 16 vCPUs (AMD EPYC), summing to 14 min.", "Together these used 3.8 vCPU-hours."]}}